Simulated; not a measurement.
{"formula": "NaNbO3", "space_group": "Cmcm", "property": "Bader charges", "method": {"name": "r²SCAN, with Bader's analysis of the density", "program": "our DFT code", "known_error": "In our tests on over 100 crystals, our DFT code's and VASP's mean charges of an element differed by 0.01 e in the median, and by about 0.3 e at most, in perchlorates, where our DFT code's match a calculation with all the electrons."}, "notes": ["A Bader charge is not an oxidation state: in a salt it's usually smaller, and in an alloy it also counts how the atoms share the space.", "Our own script averages the atoms' charges, and gives any maximum of the density on a bond between two like atoms of a non-metal or metalloid to those atoms.", "The remaining notes are on the crystal's structure and ground state.", "A real form can lie above another if it is made at high pressure or temperature. DFT can also misrank two forms, as r²SCAN puts rutile above anatase, and hcp Co above bcc.", "The gap in r²SCAN is typically 20 to 30% too narrow, by our tests."], "structure": {"cell": {"a": 7.72, "b": 7.809, "c": 7.819}, "sites": [["Na", "4c", 0, 0.0037, 0.25], ["Na", "4c", 0, 0.5119, 0.25], ["Nb", "8d", 0.25, 0.25, 0], ["O", "8e", 0.2055, 0, 0], ["O", "8f", 0, 0.2924, 0.0405], ["O", "8g", 0.2085, 0.7433, 0.25]], "relaxed_in": "r²SCAN", "starting_structure": "a calculated one from the Materials Project"}, "values": {"mean_charges_e": {"Na": 0.89, "Nb": 2.91, "O": -1.27}, "mean_basin_volumes_Å3": {"Na": 8.1, "Nb": 8.8, "O": 14.0}}, "ground_state": {"method": "r²SCAN", "program": "our DFT code", "energy_above_hull_meV_per_atom": 9, "magnetic_order": "none"}, "notes_on_the_results": {"notes": ["The remaining notes are on the crystal's structure and ground state.", "The crystal lies 9 meV per atom above another structure of this formula, a measured one (COD 9013407) in space group R3c."]}, "run_times": {"this_property": ["Our DFT code, r²SCAN single point with Bader charges (20 atoms, 150 k-points): 45 s on 4 vCPUs (Intel Xeon)."]}}